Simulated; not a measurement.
{"subject": "γ-InSe with Ge on 2% of the In sites (3.4×10²⁰ cm⁻³)", "series": ["Dopants on 2% of the In sites of γ-InSe (3.4×10²⁰ cm⁻³)", "Ge on In in γ-InSe"], "host": {"name": "γ-InSe", "space_group": "R3m", "conventional_vectors_ang": {"a": [4.019, 0.0, 0.0], "b": [-2.01, 3.481, 0.0], "c": [0.0, 0.0, 25.252]}, "about": "Its lattice was relaxed beforehand in our DFT code, with r²SCAN+rVV10. It's the bulk layered crystal, and not a monolayer. Where the cell has several layers, only one holds a dopant.", "conduction_edge_at": "Z", "valence_edge_at": "Z"}, "cell": {"about": "One neutral dopant in a periodic cell with the undoped lattice, so the dopants form an ordered array, all of them substitutional, with no pairs, clusters or compensating defects. It doesn't show whether so much can be dissolved, or how much of it would be active in a real sample. In particular, one neutral dopant can't form a negative DX centre by taking another's electron.", "formula": "In49Se50Ge", "nearest_dopants_apart_ang": 14.3, "vectors_ang": [[-10.048, -5.801, 8.417], [-10.048, 5.801, -8.417], [0.0, -11.602, -8.417]]}, "structure": {"method": "r²SCAN+rVV10 in VASP 6.6.1 (our patched build), on a k-mesh of 3×3×3, through Γ, with our own optimiser. PBEsol first relaxed 12 starts with no symmetry in a cell of 64 atoms: the dopant on each of the 2 distinct sites, and on the best one or two, with its neighbours moved out or in, with a bond broken in either of two ways, and shaken. r²SCAN+rVV10 then relaxed the lowest few there, each with the symmetry that it nearly had, and the best once more with no symmetry and a bond stretched. The lowest, and up to three others that might be lower at this concentration, were then relaxed in this cell. A form with less symmetry is taken only if it's lower by about 0.03 eV. In r²SCAN+rVV10, a dopant whose valence differs from the replaced atom's began with a moment, and unless one is given lost it, or was lower without it. A hybrid's own relaxation, which wasn't run, might trap a carrier that this leaves free.", "site": "In 3a, beside 3 Se and 1 In (in its layer's upper half, along z)", "point_group": "3m", "keeps_the_site's_symmetry": true, "dopant's_move_ang": 0.11, "bonds_ang": ["Se 2.543", "Se 2.543", "Se 2.543", "In 2.841"], "moment_bohr_magnetons": 0.93, "the_replaced_atom's_bonds_ang": ["Se 2.645", "Se 2.645", "Se 2.645", "In 2.787"], "atoms_near_the_dopant_ang": ["Ge 0.000 0.000 0.000", "Se -1.966 -1.135 1.144", "Se 0.000 2.271 1.145", "Se 1.967 -1.135 1.144", "In 0.000 0.000 -2.841", "In -2.013 3.469 -0.120", "In 1.998 -3.477 -0.120", "In -1.998 -3.477 -0.120", "In -4.010 0.009 -0.120", "In 2.013 3.469 -0.120", "In 4.010 0.009 -0.120"], "other_forms": [{"energy_over_it_eV": 0.0, "site": "In 3a, beside 3 Se and 1 In (in its layer's lower half, along z)", "point_group": "3m", "keeps_the_site's_symmetry": true, "dopant's_move_ang": 0.11, "bonds_ang": ["Se 2.543", "Se 2.543", "Se 2.543", "In 2.848"], "moment_bohr_magnetons": 0.94}], "notes": ["Another site or form lies close, and the other methods might prefer it."]}, "lattice_strain": {"method": "r²SCAN+rVV10 in VASP 6.6.1 (our patched build): the doped cell's stress, less the undoped cell's and corrected for the plane waves' cutoff and the forces left on its atoms, over the host's stiffness. This is the strain that would free the cell, to first order, averaged over the dopant's orientations. It includes the free carriers' own effect. The bands below are at the undoped lattice, and the gap's further change is the undoped host's under this strain, in r²SCAN+rVV10.", "known_error": "Against measured lattices, for 17 dopants in Si, Ge, diamond, GaAs, GaSb and two oxides, the median error in the strain over the dopants' density was 0.25 Å³, or 9%, with every sign right, which passed our check. In those oxides, Nb's in SrTiO₃ was 1% too large, and Sn's in In₂O₃ 37% too small. It has no layered host.", "mean_linear_strain_percent": -0.037, "by_axis_percent": {"across c": -0.038, "along c": -0.034}, "linear_strain_over_the_dopants'_density_ang3": -1.08, "gap's_further_change_eV": 0.004}, "bands": {"method": "Each method is a self-consistent run in VASP 6.6.1 (our patched build) on the structure above, with a Gaussian smearing of 0.08 eV and no spin–orbit coupling. Our own script unfolds its orbitals by projecting them on the host's Bloch states. A doped cell's band edge is where most of the weight of the host's edge state has gone, so the dopant's own states may lie in the gap beyond it. Where the dopant splits degenerate states, an edge or valley is the mean of those that fold onto one k-point of the cell. Changes are from the same cell with no dopant, and an edge's own shift is against the mean potential at the cores of the host's atoms beyond the dopant's neighbours. A share on an atom is that of the weight within all the atoms' spheres. Carriers count as free where over half of their orbital (or 35%, if that gives a whole number of them) lies on the host's few states nearest the edge, or nearly all on its nearest dozen, and the edge itself holds some. Two filled orbitals that share one such state evenly count as one. The plane waves reach 430 eV, with the PAW files Ge_d_GW, In_d_GW and Se_GW. Levels are from the doped cell's valence edge, and their ranges are over the k-points that were run. The dopant's own are the states with over a quarter of their weight on it, within the energies that were looked at. For these levels, an edge that isn't well defined is taken as the undoped cell's, aligned by the potential at the cores, or, in a cell with no free carriers or partly filled band, as its lowest empty level, if that is higher.", "known_error": "Which of a dopant's carriers are bound, and its own levels, weren't checked against measurements, and one dopant in a cell can't be a mixture of charge states. Mo on 6.25% of In₂O₃'s In sites has no free electrons here in HSE06, though measured Mo-doped films have 2 to 5×10²⁰ cm⁻³. In our tests on F in ZnO and Al in Si, a cutoff of 620 eV with finer grids moved the meta-GGAs' change of gap, Fermi level and mass by at most 1%. For Al in 54 atoms of Si, a finer k-mesh moved HSE06's by 3%, 1% and under 1%. The array's shape matters. For 147 dopants in two shapes of cell, scaled to one concentration, r²SCAN's change of gap differed by a median of 0.012 eV (28% of it), and for one in ten by over 0.04 eV, or more than its own size. ", "r²SCAN, a meta-GGA": {"k_mesh": "3×3×3, through Γ", "spin": "It was started with a moment, and the array's moments are all parallel. An edge's level is the two spins' mean.", "outcome": "The dopant mixes so strongly with the host's conduction band that its electrons are neither clearly free nor clearly bound, so they are given no number, Fermi level or mass.", "moment_bohr_magnetons": {"cell": 0.94, "in_the_dopant's_sphere": 0.13, "in_its_neighbours'": 0.33}, "undoped_gap_eV": 0.821, "conduction_edge": {"note": "It isn't well defined, since the dopant spreads its weight over levels that lie well apart.", "split_in_the_majority_spin_between": [{"shift_eV": -0.263, "weight_percent": 54}, {"shift_eV": 0.22, "weight_percent": 45}]}, "valence_edge": {"shift_eV": -0.01, "weight_kept_percent": 100, "on_the_dopant_percent": 0.3, "minority_spin_over_majority_eV": 0.007}, "gap_between_the_cell's_filled_and_empty_bands_at_the_k_points_run_eV": -0.129, "conduction_band_at_the_level_that_one_electron_for_each_dopant_would_reach": {"slope_over_the_undoped_band's": 0.95, "at_each_pair_of_k_points": [0.99, 0.99, 0.94, 0.93], "with_only_the_seven_nearest_put_down_to_the_array": 0.94, "with_the_array's_own_slowing": 0.9, "weight_kept_percent": 94, "on_the_dopant_percent": 1.4, "mostly_in_its_shell": "p", "on_the_replaced_atom_when_undoped_percent": 0.8}, "notes": ["The cell's own gap is negative, as its filled and empty bands overlap."]}, "TASK, a meta-GGA made for band gaps": {"k_mesh": "3×3×3, through Γ", "spin": "It was started with a moment, and the array's moments are all parallel. An edge's level is the two spins' mean.", "outcome": "It gives no free carriers.", "moment_bohr_magnetons": {"cell": 1.0, "in_the_dopant's_sphere": 0.17, "in_its_neighbours'": 0.32}, "undoped_gap_eV": 1.51, "conduction_edge": {"note": "It isn't well defined, since the dopant spreads its weight over levels that lie well apart.", "split_in_the_minority_spin_between": [{"shift_eV": -0.167, "weight_percent": 64}, {"shift_eV": 0.223, "weight_percent": 33}]}, "valence_edge": {"shift_eV": -0.009, "weight_kept_percent": 100, "on_the_dopant_percent": 0.3, "minority_spin_over_majority_eV": 0.01}, "gap_between_the_cell's_filled_and_empty_bands_at_the_k_points_run_eV": 0.279, "conduction_band_at_the_level_that_one_electron_for_each_dopant_would_reach": {"slope_over_the_undoped_band's": 0.96, "at_each_pair_of_k_points": [0.99, 0.99, 0.95, 0.95], "with_only_the_seven_nearest_put_down_to_the_array": 0.95, "with_the_array's_own_slowing": 0.92, "weight_kept_percent": 96, "on_the_dopant_percent": 1.4, "mostly_in_its_shell": "p", "on_the_replaced_atom_when_undoped_percent": 0.8}, "impurity_bands_in_the_gap": [{"spin": "majority", "mean_eV": 1.05, "range_eV": [0.94, 1.07], "filled_percent": 100, "on_the_dopant_percent": 23, "on_its_neighbours_percent": 48, "can_hold_electrons": 1}], "energies_looked_at_eV": [-1.2, 2.9]}, "LAK, a meta-GGA made for gaps and bonding": {"k_mesh": "3×3×3, through Γ", "spin": "It was started with a moment, and the array's moments are all parallel. An edge's level is the two spins' mean.", "outcome": "It gives no free carriers.", "moment_bohr_magnetons": {"cell": 1.0, "in_the_dopant's_sphere": 0.16, "in_its_neighbours'": 0.37}, "undoped_gap_eV": 1.159, "conduction_edge": {"note": "It isn't well defined, since the dopant spreads its weight over levels that lie well apart.", "split_in_the_majority_spin_between": [{"shift_eV": -0.457, "weight_percent": 31}, {"shift_eV": 0.133, "weight_percent": 68}]}, "valence_edge": {"shift_eV": -0.01, "weight_kept_percent": 100, "on_the_dopant_percent": 0.3, "minority_spin_over_majority_eV": 0.01}, "gap_between_the_cell's_filled_and_empty_bands_at_the_k_points_run_eV": 0.159, "conduction_band_at_the_level_that_one_electron_for_each_dopant_would_reach": {"slope_over_the_undoped_band's": 0.95, "at_each_pair_of_k_points": [0.99, 0.99, 0.95, 0.94], "with_only_the_seven_nearest_put_down_to_the_array": 0.94, "with_the_array's_own_slowing": 0.89, "weight_kept_percent": 95, "on_the_dopant_percent": 1.4, "mostly_in_its_shell": "p", "on_the_replaced_atom_when_undoped_percent": 0.9}, "impurity_bands_in_the_gap": [{"spin": "majority", "mean_eV": 0.87, "range_eV": [0.71, 0.9], "filled_percent": 100, "on_the_dopant_percent": 22, "on_its_neighbours_percent": 49, "can_hold_electrons": 1}], "energies_looked_at_eV": [-1.1, 2.6]}, "no_result": {"HSE06": "It wasn't run in this cell."}, "agreement": "The methods that give one agree on the number of free carriers."}, "run_times": ["PBEsol relaxation of a doped cell in VASP, 12 runs (64 atoms): 182 to 380 s each on 16 vCPUs (AMD EPYC, Intel Xeon).", "r²SCAN+rVV10 relaxation of a doped cell in VASP, 6 runs (64 to 100 atoms): 2,942 to 10,360 s each on 32 vCPUs (AMD EPYC, Intel Xeon).", "r²SCAN bands of the doped cell in VASP (100 atoms): 11,818 s on 32 vCPUs (Intel Xeon).", "r²SCAN bands of the undoped cell in VASP (100 atoms): 5,491 s on 32 vCPUs (AMD EPYC).", "TASK bands of the doped cell in VASP (100 atoms): 5,929 s on 32 vCPUs (Intel Xeon).", "TASK bands of the undoped cell in VASP (100 atoms): 4,140 s on 32 vCPUs (AMD EPYC).", "LAK bands of the doped cell in VASP (100 atoms): 10,277 s on 32 vCPUs (AMD EPYC).", "LAK bands of the undoped cell in VASP (100 atoms): 3,901 s on 32 vCPUs (AMD EPYC).", "r²SCAN+rVV10 stress of the doped cell in VASP (100 atoms): 5,140 s on 32 vCPUs (AMD EPYC).", "r²SCAN+rVV10 stress of the undoped cell in VASP (100 atoms): 3,853 s on 32 vCPUs (Intel Xeon)."]}